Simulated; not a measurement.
{"material": "amorphous SiO₂/largely crystalline HfO₂ with an oxide layer of 50% Ce and 50% Dy", "family": "dipole layers between amorphous silica and largely crystalline hafnia", "design": {"dopant": "Ce", "codopant": "Dy", "share": 50}, "added_cations_1e14_per_cm2": {"Ce": 3.63, "Dy": 3.63}, "method": "Learned potentials made this structure. NEP89 quenched the two films, and PET-MAD relaxed them, and then, with every mass set to 25 u, melted the middle of the stack at 5000 K, held it at 3200 K for 4.5 ps, cooled it to 1400 K in 9 ps and then to 100 K, and relaxed it. r²SCAN in our DFT code at 500 eV (PAW, Γ point, dipole correction) then relaxed it for up to 12 steps, towards 0.12 eV/Å. Atoms tagged 0 stayed where the potentials put them, and those tagged 2 moved as one body. The undoped stacks' and crystalline oxides' values were calculated beforehand in our DFT code, with the same PAW files. A threshold shift is the vacuum step of a blank, which is the same stack with a layer of HfO₂, less this stack's. The learned potential is poor for open 4f shells, so it melted Y in place of Dy, and only the DFT relaxation tells the two apart. There Dy is trivalent, with its 4f electrons held in the core, so their levels are left out of the gap.", "check_against_measurements": "This method missed its check: for six elements, differences between mean shifts were 0.32 V off, where 0.25 was allowed and predicting no change gives 0.44. That supports a large change's direction, and not its size. The other quantities are unchecked. No measured shift was compared for Ce. Measured with Dy alone, in other stacks: about −0.25 V from a 1 nm cap, of which an unknown share reached the interface (Van Elshocht et al., Journal of Vacuum Science and Technology B 27, 209, 2009).", "limits": "There is no silicon channel, gate metal or fixed charge, and the layer was put at the interface by hand. The potentials have no explicit long-range electrostatics. PET-MAD's energies favour large dipoles more than r²SCAN's do, so it probably exaggerates differences between layers. The slab's free faces can set its gap. The melt's height is fixed by an assumed volume for each oxide, which the added thickness mostly repeats.", "note": "This is one small glass. Its step scatters from glass to glass by 0.6 to 1.2 V, depending on the layer, so only the mean of many is a prediction. A state's shares are as our DFT code divides it among the atoms, and another division would give other shares.", "caution": "Some of these results are doubtful; see the notes after them.", "zero_of_the_shifts": "The blank only adds HfO₂ to HfO₂, which should shift nothing, yet its vacuum step lies 0.26 ± 0.05 V from that of the stack with no layer, for an unknown cause. So the zero of these shifts is unsure by about that much, and those from the blank were mostly more negative than the measured ones.", "threshold_shift_of_all_cells_V": {"mean": -0.493, "standard_error": 0.064, "cells": 121, "mean_from_the_stack_with_no_layer": -0.224}, "r2SCAN": {"vacuum_step_hafnia_less_silica_eV": -0.55, "slab_gap_eV": 1.318, "highest_filled_state_shares": {"Si": 0.0, "O": 0.96, "Hf": 0.04, "Dy": 0.0, "Ce": 0.0}, "lowest_empty_state_shares": {"Si": 0.0, "O": 0.04, "Hf": 0.0, "Dy": 0.0, "Ce": 0.96}, "threshold_shift_V": -1.592, "largest_force_left_eV_per_angstrom": 0.108, "dopants": {"Ce": {"effective_coordination_number": 4.32, "oxygen_bond_angstrom": 2.177, "share_of_its_oxygens_on_Si": 0.44, "share_of_its_oxygens_on_Hf": 0.38}, "Dy": {"effective_coordination_number": 5.8, "oxygen_bond_angstrom": 2.275, "share_of_its_oxygens_on_Si": 0.33, "share_of_its_oxygens_on_Hf": 0.5}}, "Si_O_Si_bridges": 42, "oxygens_on_one_Si": 12, "O_O_bonds": 0}, "structure_from_the_learned_potentials": {"cell_angstrom": [10.5, 10.5, 30.0], "elements": "Si Si O O O Si O Si Si O O Si O O Si O O O O O O Si O O Si Si Si Si O O O Si O O O O Si O Si O O O O O Si O O O Si O O Si O Si O O Si O O O Si O Si O O O O O Si O Si O Hf O Hf O O O O O O O O O Hf Hf Hf Hf O O O O O O O Hf Hf Hf O O O O O Hf Hf O O O O Hf O Hf O O O Hf O Hf Hf O Hf O O Hf O O O O Hf Hf Hf O Hf O O O O O Hf O Hf O O O O O Dy Dy O Dy O O O O Ce O Dy Ce Ce O Ce O O O O O", "tags": "1101001110111000010010110100001001100010000000110111110001011111001110111111111111212121212221121122212222212222121221221212122121211121211112221111111111111111111111", "positions_angstrom": [[9.206, 6.294, 12.08], [5.684, 7.503, 9.728], [6.332, 1.3, 5.422], [6.537, 3.22, 13.708], [5.314, 8.679, 8.629], [4.929, 1.329, 6.275], [4.419, 4.317, 12.786], [8.005, 3.782, 10.765], [2.87, 0.71, 13.92], [9.841, 3.925, 7.149], [6.537, 4.191, 11.333], [8.938, 1.026, 11.834], [1.659, 1.508, 17.57], [1.359, 10.039, 5.668], [8.41, 9.022, 7.616], [3.289, 8.158, 5.848], [5.456, 6.79, 6.645], [9.086, 4.823, 11.379], [3.045, 9.826, 7.861], [9.927, 9.384, 7.187], [4.417, 6.587, 10.242], [8.284, 3.799, 7.61], [2.887, 2.326, 10.343], [1.401, 1.51, 13.912], [10.483, 0.13, 6.313], [7.742, 6.039, 16.797], [7.74, 1.018, 6.196], [6.879, 6.454, 7.339], [4.402, 2.863, 6.355], [0.426, 1.409, 7.183], [1.031, 3.243, 11.888], [3.821, 6.833, 6.628], [3.861, 0.31, 5.585], [9.338, 1.86, 13.261], [0.316, 9.603, 16.369], [8.003, 7.577, 7.011], [0.567, 2.962, 7.575], [3.082, 6.84, 8.106], [1.645, 3.39, 10.358], [7.867, 2.301, 7.182], [8.279, 9.181, 9.208], [9.19, 0.723, 5.442], [6.716, 6.516, 8.958], [3.444, 5.372, 6.001], [4.472, 10.071, 8.634], [1.948, 3.514, 7.0], [0.049, 0.869, 11.501], [4.25, 0.026, 10.14], [2.856, 9.693, 6.231], [7.992, 6.502, 13.094], [8.177, 2.177, 11.003], [3.362, 5.737, 9.303], [6.527, 8.181, 10.942], [0.424, 1.945, 12.711], [8.104, 3.951, 9.202], [0.556, 2.949, 9.193], [3.469, 4.04, 6.951], [2.37, 6.158, 14.106], [7.447, 10.14, 6.978], [2.216, 7.76, 17.107], [5.622, 3.3, 12.379], [3.1, 0.467, 12.331], [0.785, 5.846, 14.251], [0.097, 6.319, 12.875], [3.98, 4.497, 8.456], [5.157, 0.792, 7.809], [2.172, 4.958, 10.136], [8.218, 10.084, 11.705], [3.818, 1.229, 11.109], [7.414, 4.981, 6.914], [8.063, 8.754, 10.753], [9.134, 7.576, 11.07], [7.648, 4.928, 20.744], [4.796, 8.679, 16.824], [7.622, 10.024, 20.166], [0.554, 3.426, 19.024], [3.906, 8.827, 19.165], [9.292, 5.913, 20.523], [4.132, 1.104, 18.967], [0.753, 4.218, 14.575], [3.983, 6.21, 18.77], [9.226, 8.877, 20.967], [2.312, 9.696, 24.57], [5.916, 5.977, 20.367], [2.31, 3.011, 23.044], [2.437, 2.278, 19.227], [5.809, 8.26, 23.05], [4.625, 4.76, 17.336], [4.06, 6.857, 22.564], [5.715, 3.421, 20.992], [9.311, 9.692, 24.575], [7.56, 9.379, 22.757], [2.309, 1.635, 24.517], [0.847, 6.042, 18.68], [5.748, 3.095, 17.206], [4.062, 0.346, 24.142], [2.293, 7.396, 19.23], [9.109, 2.434, 19.031], [2.31, 6.886, 24.52], [0.56, 9.379, 22.754], [0.563, 6.858, 22.563], [0.804, 8.897, 18.934], [0.56, 4.129, 22.752], [5.81, 3.012, 23.044], [7.561, 0.345, 24.143], [2.308, 4.444, 24.571], [7.559, 6.859, 22.564], [4.056, 3.674, 19.067], [4.059, 1.608, 22.56], [7.561, 5.595, 24.143], [0.563, 1.607, 22.559], [9.31, 3.011, 23.044], [9.316, 3.388, 20.942], [5.812, 4.44, 24.574], [5.838, 8.64, 20.866], [4.06, 5.595, 24.145], [7.562, 1.607, 22.56], [5.592, 7.655, 19.039], [0.561, 5.595, 24.142], [9.311, 6.882, 24.517], [0.49, 9.882, 20.63], [4.061, 4.13, 22.756], [2.254, 8.629, 21.008], [9.31, 8.261, 23.048], [3.828, 1.862, 14.522], [4.064, 9.382, 22.753], [9.31, 1.631, 24.513], [2.318, 5.923, 20.727], [2.312, 8.262, 23.047], [4.079, 10.207, 20.588], [0.561, 0.346, 24.14], [0.194, 6.403, 15.627], [4.089, 4.935, 20.676], [2.868, 9.836, 14.75], [5.81, 9.689, 24.578], [5.919, 0.623, 20.618], [9.311, 4.442, 24.572], [2.362, 3.435, 20.966], [5.844, 2.269, 19.244], [9.275, 2.809, 17.026], [0.51, 4.914, 20.478], [5.812, 1.63, 24.512], [7.561, 4.13, 22.754], [5.808, 6.881, 24.519], [9.03, 5.624, 17.642], [2.73, 4.157, 16.701], [10.205, 7.686, 17.283], [3.588, 7.706, 15.274], [7.468, 1.15, 18.717], [0.368, 4.427, 16.943], [5.649, 7.773, 14.375], [8.11, 7.538, 16.258], [7.18, 8.874, 18.589], [4.578, 5.438, 15.42], [6.19, 5.845, 13.842], [7.43, 4.999, 15.579], [6.649, 9.114, 16.038], [7.489, 2.551, 15.666], [3.009, 3.896, 14.523], [2.152, 0.653, 20.41], [2.09, 10.032, 17.065], [5.159, 1.944, 11.655], [7.494, 3.696, 19.176], [7.136, 0.647, 15.486], [6.319, 6.149, 17.641], [9.587, 0.659, 19.906]]}, "structure_after_r2SCAN": {"cell_angstrom": [10.5, 10.5, 30.0], "elements": "Si Si O O O Si O Si Si O O Si O O Si O O O O O O Si O O Si Si Si Si O O O Si O O O O Si O Si O O O O O Si O O O Si O O Si O Si O O Si O O O Si O Si O O O O O Si O Si O Hf O Hf O O O O O O O O O Hf Hf Hf Hf O O O O O O O Hf Hf Hf O O O O O Hf Hf O O O O Hf O Hf O O O Hf O Hf Hf O Hf O O Hf O O O O Hf Hf Hf O Hf O O O O O Hf O Hf O O O O O Dy Dy O Dy O O O O Ce O Dy Ce Ce O Ce O O O O O", "tags": "1101001110111000010010110100001001100010000000110111110001011111001110111111111111212121212221121122212222212222121221221212122121211121211112221111111111111111111111", "positions_angstrom": [[9.03, 6.274, 12.104], [5.671, 7.498, 9.723], [6.332, 1.3, 5.422], [6.451, 3.288, 13.705], [5.314, 8.679, 8.629], [4.929, 1.329, 6.275], [4.356, 4.466, 12.825], [7.911, 3.766, 10.758], [2.788, 0.824, 13.964], [9.841, 3.925, 7.149], [6.426, 4.176, 11.253], [8.895, 1.029, 11.782], [1.136, 1.727, 17.535], [1.359, 10.039, 5.668], [8.41, 9.022, 7.616], [3.289, 8.158, 5.848], [5.456, 6.79, 6.645], [8.976, 4.786, 11.438], [3.045, 9.826, 7.861], [9.927, 9.384, 7.187], [4.408, 6.583, 10.238], [8.284, 3.799, 7.61], [2.846, 2.306, 10.353], [1.263, 1.52, 13.933], [10.483, 0.13, 6.313], [7.347, 5.887, 16.925], [7.74, 1.018, 6.196], [6.879, 6.454, 7.339], [4.402, 2.863, 6.355], [0.426, 1.409, 7.183], [1.008, 3.256, 11.892], [3.821, 6.833, 6.628], [3.861, 0.31, 5.585], [9.273, 1.853, 13.202], [-0.872, 9.577, 16.29], [8.003, 7.577, 7.011], [0.567, 2.962, 7.575], [3.082, 6.84, 8.106], [1.627, 3.386, 10.36], [7.867, 2.301, 7.182], [8.279, 9.181, 9.208], [9.19, 0.723, 5.442], [6.716, 6.516, 8.958], [3.444, 5.372, 6.001], [4.472, 10.071, 8.634], [1.948, 3.514, 7.0], [0.012, 0.898, 11.444], [4.238, 0.047, 10.148], [2.856, 9.693, 6.231], [7.777, 6.479, 13.073], [8.095, 2.154, 10.96], [3.355, 5.734, 9.303], [6.477, 8.21, 10.935], [0.347, 1.963, 12.676], [8.104, 3.951, 9.202], [0.556, 2.949, 9.193], [3.469, 4.04, 6.951], [2.104, 6.362, 14.264], [7.447, 10.14, 6.978], [1.72, 8.207, 17.011], [5.531, 3.406, 12.399], [3.05, 0.497, 12.39], [0.537, 5.942, 14.328], [-0.104, 6.4, 12.931], [3.98, 4.497, 8.456], [5.157, 0.792, 7.809], [2.166, 4.95, 10.135], [8.202, 10.074, 11.69], [3.782, 1.23, 11.142], [7.414, 4.981, 6.914], [8.02, 8.749, 10.744], [9.026, 7.526, 11.057], [7.173, 5.129, 20.711], [4.748, 8.355, 17.018], [7.158, 10.196, 20.159], [0.103, 3.611, 19.02], [3.505, 9.017, 19.134], [8.814, 6.141, 20.426], [3.664, 1.319, 19.018], [0.578, 4.296, 14.531], [3.519, 6.415, 18.703], [8.756, 9.087, 20.952], [1.832, 9.95, 24.546], [5.417, 6.175, 20.406], [1.83, 3.266, 23.02], [1.967, 2.456, 19.243], [5.33, 8.514, 23.026], [4.222, 4.896, 17.4], [3.581, 7.111, 22.54], [5.253, 3.646, 20.988], [8.832, 9.946, 24.551], [7.08, 9.633, 22.733], [1.83, 1.89, 24.493], [0.488, 6.222, 18.606], [5.25, 3.174, 17.228], [3.583, 0.6, 24.118], [1.865, 7.698, 19.152], [8.65, 2.631, 19.033], [1.831, 7.14, 24.496], [0.081, 9.633, 22.73], [0.084, 7.112, 22.539], [0.264, 9.113, 18.85], [0.08, 4.383, 22.728], [5.331, 3.266, 23.02], [7.082, 0.599, 24.119], [1.828, 4.698, 24.547], [7.079, 7.113, 22.54], [3.594, 3.871, 19.092], [3.58, 1.862, 22.536], [7.081, 5.85, 24.119], [0.083, 1.861, 22.535], [8.831, 3.265, 23.02], [8.854, 3.64, 20.918], [5.332, 4.694, 24.549], [5.411, 8.878, 20.811], [3.58, 5.85, 24.121], [7.082, 1.861, 22.536], [5.188, 7.811, 18.987], [0.082, 5.849, 24.118], [8.831, 7.136, 24.493], [0.015, 10.08, 20.594], [3.581, 4.384, 22.732], [1.774, 8.859, 20.948], [8.831, 8.515, 23.024], [3.689, 2.046, 14.5], [3.584, 9.636, 22.729], [8.831, 1.885, 24.489], [1.852, 6.201, 20.68], [1.832, 8.516, 23.023], [3.622, 10.394, 20.547], [0.082, 0.6, 24.116], [-0.163, 6.389, 15.691], [3.594, 5.182, 20.681], [2.667, 10.021, 14.899], [5.33, 9.944, 24.554], [5.469, 0.828, 20.632], [8.832, 4.696, 24.547], [1.87, 3.679, 20.934], [5.38, 2.44, 19.296], [8.871, 2.813, 17.003], [0.056, 5.157, 20.431], [5.332, 1.884, 24.488], [7.082, 4.384, 22.73], [5.328, 7.135, 24.495], [8.693, 5.51, 17.689], [2.386, 4.269, 16.651], [9.686, 7.596, 17.381], [3.311, 7.902, 15.46], [7.002, 1.318, 18.691], [0.031, 4.375, 16.891], [5.39, 7.947, 14.444], [7.689, 7.332, 16.251], [6.887, 8.971, 18.58], [4.285, 5.601, 15.48], [5.979, 6.027, 14.0], [7.018, 4.884, 15.698], [6.52, 9.127, 16.184], [6.957, 2.532, 15.791], [2.821, 4.08, 14.514], [1.657, 0.867, 20.41], [0.904, 10.323, 16.7], [5.053, 2.017, 11.734], [7.017, 3.849, 19.167], [6.658, 0.64, 15.433], [6.0, 6.054, 17.831], [9.13, 0.877, 19.903]]}, "notes_on_the_results": {"known_limit": "Where our DFT code holds a lanthanide's 4f shell in the core, it uses pslibrary's PAW files with an added f projector. That projector was set by agreement with VASP, so a repeat in VASP isn't wholly independent. "}, "run_times": ["melt and quench of 2 cells with the learned potential PET-MAD, 64 runs (166 atoms): 2,069 to 6,482 s each on 4 vCPUs (AMD EPYC, Intel Xeon).", "r²SCAN relaxation in our DFT code, 128 runs (166 atoms): 449 to 12,205 s each on 16 vCPUs (AMD EPYC, Intel Xeon).", "HSE06 single point in our DFT code, 3 runs (166 atoms): 586 to 864 s each on 16 vCPUs (AMD EPYC, Intel Xeon)."]}